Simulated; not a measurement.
{"formula": "Y2Se3", "space_group": "Fddd", "property": "point defect", "of": {"defect": "Gd on Y's site", "site": ["Y", "16g", 0.125, 0.125, 0.3779]}, "method": {"name": "HSE06 supercell at one k-point, with the atoms held where r²SCAN+rVV10 left them after a search in PBEsol, and corrected for its size, with the 4f electrons of Gd held in the core, as many as Gd³⁺ has", "program": "VASP 6.6.1, with our DFT code for the band gap and the permittivities, and pydefect 0.10.1 for the correction", "known_error": "This sort of defect wasn't checked systematically, but donors' levels deeper than 0.1 eV were 0.3 eV from measured ones on average, and anion vacancies' 0.5 eV; any level at which the 4f shell of Gd gains or loses an electron is missing, and so is any charge that needs one."}, "notes": ["Charges from +2 to −2 were calculated, in a supercell of 60 atoms whose images lie 11.5 Å apart. There, at one mean-value k-point, away from Γ, VASP relaxed 17 defect structures with PBEsol, and then, with r²SCAN+rVV10, the best at each charge that the defect held. A relaxation stops, often at its first step in the second functional, once it is predicted to gain under 4 meV more in the first or 8 meV in the second, and that gain is counted. One that runs out of steps may have up to 50 meV left. The size correction (after Kumagai and Oba) uses a static permittivity of 14.3 to 15.1 by axis. Of two sites it is on the one that is lowest at a charge of 0, by 0.03 eV in PBEsol. Its other charges were started only there, and on another site its levels may differ.", "VASP then ran HSE06 on one of the defect's structures and on the perfect cell, with the atoms held. Those are the states that were stable in r²SCAN or might become so, and the hybrid hasn't tested any other charge. The valence-band top is the perfect cell's highest level, moved by r²SCAN's step from its k-point to the true top, and the gap of 2.1 eV is HSE06's by our DFT code.", "The 4f electrons of Gd are held in the core, so any band edge, level or trapping that they would bring is left out.", "An electron that might trap itself beside it wasn't sought. Only the nearest neighbours are listed, so longer bonds may be left out.", "The remaining notes are on the crystal's structure and ground state.", "The gap in r²SCAN+rVV10 is typically 20 to 30% too narrow, by our tests."], "values": {"host_band_gap_eV": 2.07, "stable_charges": [0], "transition_levels": []}, "structure": {"origin_choice": 2, "cell": {"a": 8.176, "b": 11.46, "c": 24.404}, "sites": [["Y", "16g", 0.125, 0.125, 0.0409], ["Y", "16g", 0.125, 0.125, 0.3779], ["Se", "16e", 0.368, 0.125, 0.125], ["Se", "32h", 0.1178, 0.3729, 0.2063]], "relaxed_in": "r²SCAN+rVV10", "starting_structure": "a calculated one from the Materials Project"}, "ground_state": {"method": "r²SCAN+rVV10", "program": "our DFT code", "energy_above_hull_meV_per_atom": 0, "magnetic_order": "none"}, "notes_on_the_results": {"notes": ["The defect is neutral at every Fermi level, with no level found in the gap. No positive state was found to be stable in the gap. No negative state was found to be stable in the gap.", "Counting from the valence-band top, the study from r²SCAN+rVV10's energies, in the same gap, has no level in the gap.", "At a charge of 0, it has 6 Se at 2.87 Å, where Y had 6 Se at 2.86 Å."]}, "run_times": {"this_property": ["Our DFT code, r²SCAN single point (20 atoms, 25 k-points): 19 s on 4 vCPUs (AMD EPYC).", "Our DFT code, r²SCAN single point (20 atoms, 96 k-points): 13 s on 16 vCPUs (AMD EPYC).", "Our DFT code, r²SCAN single point with band energies (20 atoms, 25 k-points, bands at 33 k-points): 14 s on 16 vCPUs (AMD EPYC).", "Our DFT code, r²SCAN single point with band energies (20 atoms, 25 k-points, bands at 8 k-points): 22 s on 4 vCPUs (AMD EPYC).", "Our DFT code, HSE06 single point with band energies (20 atoms, 25 k-points, bands at 1 k-point): 2.8 min on 32 vCPUs (AMD EPYC).", "Our DFT code, r²SCAN single point with band energies (20 atoms, 32 k-points, bands at 4 k-points): 20 s on 4 vCPUs (AMD EPYC).", "Our DFT code, r²SCAN DFPT Γ-point phonons, permittivity and Born charges with their ground state (20 atoms, 32 k-points, further k-points of its own for the field's response): 2.4 min on 16 vCPUs (AMD EPYC).", "pydefect, finite-size charge corrections, 17 runs: 2 to 5 s each on 4 vCPUs (AMD EPYC), summing to 49 s.", "Its runs, timed or not, include those on the perfect crystal, and the semilocal search for the defect's structures."]}}